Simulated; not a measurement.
{"formula": "GaTaO4", "space_group": "Cmmm", "property": "Seebeck coefficient against doping and temperature", "of": {"carriers": "holes"}, "method": {"name": "Boltzmann equation at a constant relaxation time, on r²SCAN's bands with spin–orbit coupling", "program": "The DFT code and BoltzTraP2 26.3.1", "known_error": "In our only tests with gaps over 1 eV in r²SCAN, on three oxides and TiCoSb, whose gaps reach 2.2 eV, it fell short of all 14 measured coefficients, typically by a third."}, "notes": ["BoltzTraP2 interpolated the bands from 193 k-points that symmetry leaves distinct, and misses further points near the edges by about 1 meV.", "Each mass is that of one parabolic band with as many holes and the same conductivity or Seebeck coefficient.", "The values without an axis are for grains of all orientations side by side.", "While one sign of carrier conducts, the coefficient depends on how the relaxation time changes with energy, and not on its length. The second set of values has scattering in proportion to the density of states, which in doped crystals missed measurements by more, nearly always falling short, and sometimes had the wrong sign.", "Doping only moves the Fermi level in the static crystal's bands, which is crude at 10²¹ per cm³. Phonon drag and polarons are left out, and whether the crystal can be so doped or so heated isn't calculated.", "The remaining notes are on the crystal's structure and ground state.", "The gap in r²SCAN is typically 20 to 30% too narrow, by our tests."], "caution": "Some of these results are doubtful; see the notes after them.", "values": {"net_doping_per_cm3": [1e+18, 1e+19, 1e+20, 1e+21], "seebeck_coefficient_microvolt_per_K": {"300 K": [568, 371, 184, 57], "600 K": [662, 464, 271, 110], "900 K": [726, 528, 332, 161]}, "seebeck_coefficient_with_scattering_by_density_of_states_microvolt_per_K": {"300 K": [515, 319, 140, 28], "600 K": [606, 408, 216, 61], "900 K": [658, 460, 265, 92]}, "seebeck_coefficient_by_axis_microvolt_per_K": {"a": {"300 K": [570, 373, 186, 58], "600 K": [666, 468, 274, 114], "900 K": [734, 536, 341, 172]}, "b": {"300 K": [565, 368, 180, 52], "600 K": [655, 457, 263, 100], "900 K": [711, 513, 317, 142]}, "c": {"300 K": [568, 371, 184, 59], "600 K": [665, 467, 273, 116], "900 K": [729, 531, 336, 164]}}, "conductivity_over_relaxation_time_1e18_per_ohm_m_s": {"300 K": [0.015, 0.15, 1.5, 14], "600 K": [0.014, 0.14, 1.4, 13], "900 K": [0.014, 0.14, 1.4, 13]}, "conductivity_over_relaxation_time_by_axis_1e18_per_ohm_m_s": {"a": {"300 K": [0.016, 0.16, 1.6, 15], "600 K": [0.016, 0.16, 1.6, 15], "900 K": [0.015, 0.15, 1.5, 15]}, "b": {"300 K": [0.015, 0.15, 1.5, 12], "600 K": [0.014, 0.14, 1.4, 12], "900 K": [0.012, 0.12, 1.2, 11]}, "c": {"300 K": [0.015, 0.15, 1.4, 13], "600 K": [0.014, 0.14, 1.4, 13], "900 K": [0.013, 0.13, 1.3, 13]}}, "fermi_level_below_the_valence_band_top_eV": {"300 K": [-0.11, -0.04, 0.03, 0.19], "600 K": [-0.27, -0.15, -0.02, 0.17], "900 K": [-0.45, -0.28, -0.09, 0.14]}, "conductivity_mass_in_electron_masses": {"300 K": [1.8, 1.8, 1.9, 2.1], "600 K": [1.9, 1.9, 2.0, 2.1], "900 K": [2.1, 2.1, 2.1, 2.2]}, "seebeck_mass_in_electron_masses": {"300 K": [1.8, 1.8, 1.8, 1.9], "600 K": [1.8, 1.9, 1.9, 2.0], "900 K": [2.0, 2.0, 2.0, 2.3]}, "highest_power_factor_over_relaxation_time_1e10_W_per_m_K2_s": {"300 K": 5.4, "600 K": 16, "900 K": 33}, "doping_at_that_power_factor_per_cm3": {"300 K": 2e+20, "600 K": 1e+21, "900 K": 1e+21}, "seebeck_coefficient_at_that_power_factor_microvolt_per_K": {"300 K": 130, "600 K": 110, "900 K": 161}, "gap_of_these_bands_eV": 2.54}, "structure": {"cell": {"a": 6.472, "b": 6.667, "c": 3.025}, "sites": [["Ga", "2a", 0, 0, 0], ["Ta", "2c", 0.5, 0, 0.5], ["O", "4h", 0.1956, 0, 0.5], ["O", "4i", 0, 0.3061, 0]], "relaxed_in": "r²SCAN", "starting_structure": "a calculated one from the Alexandria database"}, "ground_state": {"method": "r²SCAN", "program": "dft", "energy_above_hull_meV_per_atom": 30, "magnetic_order": "none"}, "notes_on_the_results": {"notes": ["The bands have a gap of 2.54 eV, against a gap of 2.54 eV without spin–orbit coupling.", "Within 0.3 eV of their top, the valence bands have maxima at Γ (one valley).", "The highest power factor is sought among the dopings of 10¹⁷ to 10²¹ per cm³ that give the coefficient the carriers' own sign, and leave the Fermi level within 0.5 eV of the gap. At 600 and 900 K it is still rising at one of those limits.", "The remaining notes are on the crystal's structure and ground state.", "The crystal lies 30 meV per atom above another structure of this formula, one built by analogy with a form of InTaO₄, in space group P2/c."]}, "run_times": {"this_property": ["r²SCAN+SOC single point with band energies, 2 runs (6 atoms, 128 k-points): 6 s (bands at 77 k-points) and 7 s (bands at 105 k-points) on 16 vCPUs (AMD EPYC).", "r²SCAN+SOC single point with band energies (6 atoms, 128 k-points, bands at 35 k-points): 11 s on 4 vCPUs (AMD EPYC).", "BoltzTraP2, band interpolation and Boltzmann transport (6 atoms, 5 bands, 193 irreducible k-points): 8 s on 4 vCPUs (AMD EPYC).", "BoltzTraP2, band interpolation and search for valleys (6 atoms, 5 bands, 193 irreducible k-points): 4 s on 4 vCPUs (AMD EPYC).", "Together these used 5.0 vCPU-minutes."]}}